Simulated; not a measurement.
{"formula": "Li2MgBr4", "space_group": "Cmmm", "property": "point defect", "of": {"defect": "Mn on Mg's site"}, "method": {"name": "HSE06 supercell at one k-point, with the atoms held where r²SCAN left them after a search in PBEsol, and corrected for its size", "program": "VASP 6.6.1, with our DFT code for the band gap and the permittivities, and pydefect 0.10.1 for the correction", "known_error": "Twelve levels of V to Ni in five semiconductors, none an oxide or halide, lay 0.2 eV too near the valence band on average and up to 0.75."}, "notes": ["Charges from +3 to −1 were calculated, in a supercell of 56 atoms whose images lie 11.0 Å apart. There, at one mean-value k-point, away from Γ, VASP relaxed 29 defect structures with PBEsol, and then, with r²SCAN, the best at each charge that the defect held. A relaxation stops, often at its first step in the second functional, once it is predicted to gain under 4 meV more in the first or 8 meV in the second, and that gain is counted. One that runs out of steps may have up to 50 meV left. The size correction (after Kumagai and Oba) uses a static permittivity of 9.3 to 10.4 by axis.", "VASP then ran HSE06 on five of the defect's structures and on the perfect cell, with the atoms held. Those are the states that were stable in r²SCAN or might become so, with any other spin that lay lowest in PBEsol but that neither of the two could hold, and the hybrid hasn't tested any other charge. The valence-band top is the perfect cell's highest level, moved by r²SCAN's step from its k-point to the true top, and the gap of 5.8 eV is HSE06's by our DFT code.", "Only the nearest neighbours are listed, so longer bonds may be left out.", "The remaining notes are on the crystal's structure and ground state.", "The gap of a halide in r²SCAN is typically 25 to 35% too narrow, by our tests."], "caution": "Some of these results are doubtful; see the notes after them.", "values": {"host_band_gap_eV": 5.8, "stable_charges": [2, 1, 0], "transition_levels": [{"charges": "+2/+1", "above_valence_band_eV": 0.1, "below_conduction_band_eV": 5.71}, {"charges": "+1/0", "above_valence_band_eV": 0.73, "below_conduction_band_eV": 5.07}]}, "structure": {"cell": {"a": 7.791, "b": 11.025, "c": 3.864}, "sites": [["Li", "4e", 0.25, 0.25, 0], ["Mg", "2c", 0.5, 0, 0.5], ["Br", "4g", 0.2615, 0, 0], ["Br", "4j", 0, 0.2579, 0.5]], "relaxed_in": "r²SCAN", "starting_structure": "a calculated one from the Materials Project"}, "ground_state": {"method": "r²SCAN", "program": "our DFT code", "energy_above_hull_meV_per_atom": 2, "magnetic_order": "none"}, "notes_on_the_results": {"notes": ["As the Fermi level rises through the gap, the defect's charge goes from +2 to +1, then 0. (+2/+1) lies 0.10 eV above the valence-band top and 5.71 eV below the conduction-band bottom. (+1/0) lies 0.73 eV above the valence-band top and 5.07 eV below the conduction-band bottom. No negative state was found to be stable in the gap (though the crossing (0/−1) lies only 0.03 eV inside the conduction band).", "Counting from the valence-band top, the study from r²SCAN's energies, in the same gap, has (+2/+1) at 0.49 eV; (+1/0) at 1.12 eV; (0/−1) at 5.77 eV.", "At a charge of +2, with three unpaired electrons and 84% of the atoms' spin on one Mn, it has 6 Br at 2.48 Å, where Mg had 6 Br at 2.68 Å. At a charge of +1, with four unpaired electrons and 92% of the atoms' spin on one Mn, it has 6 Br at 2.48 to 2.68 Å, where Mg had 6 Br at 2.68 Å. At a charge of 0, with five unpaired electrons and 97% of the atoms' spin on one Mn, it has 6 Br at 2.69 Å, where Mg had 6 Br at 2.68 Å.", "In HSE06 some of the charge is in a band at a charge of +3, so that state is left out.", "Where Mn has a partly filled d or f shell, its levels are less sure, since its structures and spins come from semilocal functionals, and a hybrid too can misplace such a shell. That near the valence-band top, and at so high a charge, (+2/+1) may not lie in the gap at all, given the error of the correction for the cell's size.", "In the study in r²SCAN, the last hole at a charge of +2 is bound hardly more deeply, if at all, than one that traps itself in the perfect crystal, which gains 0.73 eV with its self-interaction avoided. So it may belong or pass to the host, and that charge may not be stable. HSE06 often makes so wide a gap too narrow, by a few tenths of an eV or, in the widest, by over 2 eV, so levels may lie further from one edge or both than is given, and one just inside the true gap may be missed.", "The remaining notes are on the crystal's structure and ground state.", "Learned potentials relaxed some other structures of this formula and put them higher, and DFT didn't calculate them, so one may still be lower."]}, "run_times": {"this_property": ["Our DFT code, r²SCAN single point (7 atoms, 54 k-points): 5 s on 4 vCPUs (Intel Xeon).", "Our DFT code, HSE06 single point with band energies (7 atoms, 45 k-points, bands at 1 k-point): 10 s on 16 vCPUs (Intel Xeon).", "Our DFT code, r²SCAN single point with band energies (7 atoms, 128 k-points, bands at 4 k-points): 6 s on 4 vCPUs (Intel Xeon).", "Our DFT code, r²SCAN DFPT Γ-point phonons, permittivity and Born charges with their ground state (7 atoms, 54 k-points, further k-points of its own for the field's response): 15 s on 16 vCPUs (AMD EPYC).", "pydefect, finite-size charge corrections, 33 runs: 2 to 3 s each on 4 vCPUs, summing to 81 s.", "Its runs, timed or not, include those on the perfect crystal, and the semilocal search for the defect's structures."]}}